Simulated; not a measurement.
{"formula": "CoGaF5", "space_group": "C2/c", "property": "dielectric response", "method": {"name": "r²SCAN+U (U = 2.3 eV on Co) finite displacements for the vibrations and the Born charges, by forces and Berry phases, and HSE06 perturbation theory for the electronic permittivity, at 0 K, in its magnetic order", "program": "dft", "known_error": "In our tests of this method on magnetic insulators in which HSE06 gave a value, most of them with a U, the electronic permittivity was typically 5% from the measured one (12 crystals, whose mean errors reached 10%), and the static one typically 7% (15, many measured at room temperature, whose mean errors reached 21%)."}, "notes": ["Perturbation theory here doesn't take r²SCAN with spin, so the electronic permittivity is HSE06's, on the same structure.", "The indices and the reflectance, at normal incidence, hold well below the gap and above the vibrations, and the polarisability is by Clausius and Mossotti's relation. A single permittivity is a mean over directions, and the single index and the reflectance follow from the mean electronic permittivity. The principal indices are listed lowest first, and the birefringence is their spread.", "Tensors have x along a and y in the plane of a and b, and a Born tensor is that of the atom at its site's listed position, with a row for each direction of the field. An element's sites are numbered in the structure's order.", "The listed frequencies are harmonic, at Γ and transverse, with each degenerate set given once. Stability away from Γ wasn't calculated.", "The remaining notes are on the crystal's structure and ground state.", "In our tests on five chlorides and bromides, the gap in r²SCAN with a U was up to 1.5 eV too narrow. We have tested no fluoride, whose gap may be several eV too narrow.", "r²SCAN+U can choose the wrong magnetic order, or give one to a crystal that really has none."], "values": {"static_permittivity": 11.3, "electronic_permittivity": 2.23, "ionic_permittivity": 9.11, "refractive_index": 1.49, "principal_refractive_indices": [1.484, 1.493, 1.5], "birefringence": 0.017, "reflectance_below_the_gap": 0.039, "electronic_polarisability_Å3_per_formula_unit": 5.86, "static_permittivity_tensor": [[9.69, 0, -7.53], [0, 7.49, 0], [-7.53, 0, 16.8]], "electronic_permittivity_tensor": [[2.23, 0, 0.02], [0, 2.23, 0], [0.02, 0, 2.22]], "born_charges_e": [{"site": "Co", "mean": 2.35, "tensor": [[2.43, 0, 0.04], [0, 2.28, 0], [0.1, 0, 2.34]]}, {"site": "Ga", "mean": 3.19, "tensor": [[3.18, -0.19, 0.08], [-0.02, 3.21, 0.17], [0.02, 0.05, 3.17]]}, {"site": "F1", "mean": -1.18, "tensor": [[-0.84, 0, 0.41], [0, -1.13, 0], [0.4, 0, -1.56]]}, {"site": "F2", "mean": -1.11, "tensor": [[-0.77, -0.15, 0.2], [-0.1, -1.49, 0.18], [0.2, 0.21, -1.07]]}, {"site": "F3", "mean": -1.07, "tensor": [[-1.62, -0.08, -0.47], [-0.03, -0.69, -0.01], [-0.46, -0.04, -0.9]]}], "infrared_active_frequencies_cm-1": [58, 133, 133, 152, 161, 176, 182, 208, 224, 241, 252, 275, 278, 310, 337, 378, 481, 510, 548, 593, 609], "permittivity_that_each_adds": [4.83, 0.23, 0.2, 0.02, 0.12, 0.98, 0.84, 0.07, 0.46, 0.13, 0.0, 0.0, 0.4, 0.12, 0.0, 0.07, 0.16, 0.17, 0.04, 0.25, 0.02], "other_optical_frequencies_cm-1": [49, 66, 111, 111, 156, 167, 192, 233, 256, 277, 282, 298, 316, 438, 441, 478, 613, 645], "highest_polar_longitudinal_frequency_cm-1": 701}, "structure": {"cell": {"a": 8.36, "b": 6.108, "c": 7.324, "beta": 115.33}, "sites": [["Co", "4e", 0, 0.4692, 0.25], ["Ga", "4a", 0, 0, 0], ["F", "4e", 0, 0.0989, 0.25], ["F", "8f", 0.034, 0.2984, 0.9654], ["F", "8f", 0.2413, 0.0507, 0.6317]], "relaxed_in": "r²SCAN+U (U = 2.3 eV on Co)", "starting_structure": "a calculated one from the Alexandria database"}, "ground_state": {"method": "r²SCAN+U", "program": "dft", "energy_above_hull_meV_per_atom": 57, "magnetic_order": "antiferromagnetic"}, "notes_on_the_results": {"notes": ["Of the 9.11 that the ions add to the mean permittivity, 4.83 comes from the vibration at 58 cm⁻¹ (kinetic energy 51% F, 32% Co and 17% Ga), 0.98 from that at 176 cm⁻¹ (63% F and 35% Co) and 0.84 from that at 182 cm⁻¹ (51% F and 46% Ga). The polar vibrations' mean frequency, weighted by what each adds and taken over inverse squares, is 77 cm⁻¹.", "The lowest optical vibration's kinetic energy is 96% F, and the highest one's 96% F.", "The structure's symmetry forbids piezoelectricity.", "For comparison, the crystal was relaxed again and calculated wholly in PBEsol, with a U of 3.32 eV on Co. Its volume there is 0.8% larger. Its gap on the k-mesh is then 3.45 eV. That gives a mean electronic permittivity of 2.50 and a static one of 13.7, with the lowest vibration at 50 cm⁻¹. That relaxation, and any run in PBEsol with phonons or Berry phases, count in this record's times, but not in its values."]}, "run_times": {"this_property": ["r²SCAN+U finite-difference Γ-point phonons with their ground state (14 atoms, 60 k-points, spin-polarised): 20 min on 16 vCPUs (AMD EPYC).", "r²SCAN+U single point with Berry-phase polarisation (14 atoms, 100 k-points, spin-polarised): 33 s on 4 vCPUs (Intel Xeon).", "r²SCAN+U single point with Berry-phase polarisation, 21 runs (14 atoms, 100 k-points, spin-polarised): 11 to 37 s each on 16 vCPUs, summing to 9.5 min.", "HSE06 single point (14 atoms, 16 k-points, spin-polarised): 66 s on 16 vCPUs (Intel Xeon).", "HSE06 DFPT permittivity and Born charges with their ground state (14 atoms, 16 k-points, further k-points of its own for the field's response, spin-polarised): 4.6 min on 16 vCPUs (Intel Xeon).", "PBEsol+U single point, 4 runs (14 atoms, spin-polarised): from 9 s (32 k-points, light settings) to 19 s (60 k-points) on 4 vCPUs (Intel Xeon), summing to 53 s.", "PBEsol+U single point (14 atoms, 245 k-points, spin-polarised): 11 s on 16 vCPUs (AMD EPYC).", "PBEsol+U search for the lowest filling of the orbitals, 2 runs (14 atoms, 16 k-points, spin-polarised, light settings): 8 to 31 s each on 4 vCPUs (Intel Xeon).", "PBEsol+U relaxation (14 atoms, 60 k-points, spin-polarised, 6 steps): 11 s on 16 vCPUs (AMD EPYC).", "PBEsol+U single point with band energies, 2 runs (14 atoms, 245 k-points, spin-polarised): 18 s (bands at 18 k-points) and 27 s (bands at 114 k-points) on 16 vCPUs (Intel Xeon).", "PBEsol+U DFPT Γ-point phonons, permittivity and Born charges with their ground state (14 atoms, 63 k-points, spin-polarised): 7.9 min on 16 vCPUs (Intel Xeon).", "Together these used 12 vCPU-hours."]}}